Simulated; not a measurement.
{"formula": "Cu2CdSiSe3S", "space_group": "Cm", "property": "point defect", "of": {"defect": "Li on Cd's site"}, "method": {"name": "HSE06 supercell at one k-point, with the atoms held where r²SCAN left them after a search in PBEsol, and corrected for its size", "program": "VASP 6.6.1, with our DFT code for the band gap and the permittivities, and pydefect 0.10.1 for the correction"}, "notes": ["Charges from +1 to −1 were calculated, in a supercell of 48 atoms whose images lie 10.4 Å apart. There, at one mean-value k-point, away from Γ, VASP relaxed eight defect structures with PBEsol, and then, with r²SCAN, the best at each charge that the defect held. A relaxation stops, often at its first step in the second functional, once it is predicted to gain under 4 meV more in the first or 8 meV in the second, and that gain is counted. One that runs out of steps may have up to 50 meV left. The size correction (after Kumagai and Oba) uses a static permittivity of 10.1 to 11.2 by axis.", "Only the nearest neighbours are listed, so longer bonds may be left out.", "A shallow level's depth isn't the hybrid's own, since the model takes its mass and permittivity from the study in r²SCAN.", "The remaining notes are on the crystal's structure and ground state.", "r²SCAN puts Cu's and Ag's filled d levels too high, so such a compound's gap is typically 0.6 to 1.1 eV too narrow, and can close."], "caution": "Some of these results are doubtful; see the notes after them.", "structure": {"cell": {"a": 7.996, "b": 8.022, "c": 6.658, "beta": 126.3}, "sites": [["Cu", "4b", 0, 0.2357, 0], ["Cd", "2a", 0.4883, 0, 0.4791], ["Si", "2a", 0.9994, 0, 0.4806], ["Se", "2a", 0.6423, 0, 0.2172], ["Se", "4b", 0.1274, 0.2235, 0.7484], ["S", "2a", 0.0897, 0, 0.2321]], "relaxed_in": "r²SCAN", "starting_structure": "a calculated one from the Open Quantum Materials Database"}, "values": {"host_band_gap_eV": 1.67, "stable_charges": [0, -1], "transition_levels": [{"charges": "0/-1", "above_valence_band_eV": 0.08, "below_conduction_band_eV": 1.6, "kind": "shallow acceptor"}]}, "ground_state": {"method": "r²SCAN", "program": "our DFT code", "energy_above_hull_meV_per_atom": 7, "magnetic_order": "none"}, "notes_on_the_results": {"notes": ["VASP then ran HSE06 on two of the defect's structures and on the perfect cell, with the atoms held. Those are the states that were stable in r²SCAN or might become so, and the hybrid hasn't tested any other charge. The valence-band top is the perfect cell's highest level, moved by r²SCAN's step from its k-point to the true top, and the gap of 1.7 eV is HSE06's by our DFT code.", "As the Fermi level rises through the gap, the defect's charge goes from 0 to −1. (0/−1) is shallow: no deeper state of its hole was found, and a hydrogen-like model with a calculated band mass of 0.66 free-electron masses binds it by roughly 0.078 eV. No positive state was found to be stable in the gap.", "Counting from the valence-band top, the study from r²SCAN's energies, in the same gap, has (0/−1) shallow, about 0.078 eV from the valence-band top by a hydrogen-like model.", "At a charge of −1, it has 1 S at 2.48 Å and 3 Se at 2.58 Å, where Cd had 1 S at 2.58 Å and 3 Se at 2.65 Å.", "In HSE06 some of the charge is in a band at a charge of 0, so that state is left out.", "These further numbers aren't settled. A state at a charge of 0 isn't counted, since some of the charge is in a band. If it is counted, then by HSE06's own states, at 0 and −1, (0/−1) lies 0.14 eV above the valence-band top. The energy of so spread a hole depends on the cell. At its one k-point, the perfect crystal's highest filled level lies 0.18 eV below the valence-band top, and the hole gains up to 0.13 eV by exchange with itself."], "on_the_method": {"known_error": "Only two deep acceptors' levels were checked, which were 0.06 and 0.13 eV deeper than measured."}}, "run_times": {"this_property": ["Our DFT code, r²SCAN single point (8 atoms, 60 k-points): 9 s on 4 vCPUs (AMD EPYC).", "Our DFT code, HSE06 single point with band energies (8 atoms, 100 k-points, bands at 2 k-points): 2.0 min on 16 vCPUs (Intel Xeon).", "Our DFT code, r²SCAN single point with band energies (8 atoms, 5×5×5 k-mesh, bands at 4 k-points): 28 s on 4 vCPUs (Intel Xeon).", "Our DFT code, r²SCAN DFPT Γ-point phonons, permittivity and Born charges with their ground state (8 atoms, 128 k-points, 432-point k-mesh for the density and further k-points of its own for the field's response): 2.2 min on 16 vCPUs (AMD EPYC).", "pydefect, finite-size charge corrections, 8 runs: 2 to 4 s each on 4 vCPUs (Intel Xeon), summing to 27 s.", "Its runs, timed or not, include those on the perfect crystal, and the semilocal search for the defect's structures."]}}